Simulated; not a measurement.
{"formula": "FeP3O9", "space_group": "P2_12_12_1", "property": "Bader charges", "method": {"name": "r²SCAN+U (U = 2.5 eV on Fe), with Bader's analysis of the density", "program": "our DFT code", "known_error": "In our tests on over 100 crystals, our DFT code's and VASP's mean charges of an element differed by 0.01 e in the median, and by about 0.3 e at most, in perchlorates, where our DFT code's match a calculation with all the electrons."}, "notes": ["Sites are numbered by element in the order of the structure's list, and are given only where an element's atoms differ by 0.05 e or more.", "A Bader charge is not an oxidation state: in a salt it's usually smaller, and in an alloy it also counts how the atoms share the space.", "Our own script averages the atoms' charges, and gives any maximum of the density on a bond between two like atoms of a non-metal or metalloid to those atoms.", "The remaining notes are on the crystal's structure and ground state.", "In our tests on oxides, the gap in r²SCAN with a U missed measured ones by 0.5 eV on average, and was about as often too wide as too narrow.", "r²SCAN+U can choose the wrong magnetic order, or give one to a crystal that really has none."], "caution": "The crystal's structure or ground state is in some doubt; see the notes after the results.", "structure": {"cell": {"a": 8.403, "b": 8.496, "c": 8.55}, "sites": [["Fe", "4a", 0.133, 0.1407, 0.1466], ["P", "4a", 0.0333, 0.6788, 0.6906], ["P", "4a", 0.181, 0.5124, 0.1879], ["P", "4a", 0.2021, 0.1946, 0.5493], ["O", "4a", 0.042, 0.2239, 0.6455], ["O", "4a", 0.0941, 0.1223, 0.9165], ["O", "4a", 0.1, 0.5952, 0.32], ["O", "4a", 0.1001, 0.3731, 0.1184], ["O", "4a", 0.1345, 0.8128, 0.6375], ["O", "4a", 0.1442, 0.5349, 0.7439], ["O", "4a", 0.1549, 0.1619, 0.3852], ["O", "4a", 0.1907, 0.9146, 0.1359], ["O", "4a", 0.2197, 0.6339, 0.0513]], "relaxed_in": "r²SCAN+U (U = 2.5 eV on Fe)", "starting_structure": "a calculated one from the Alexandria database"}, "values": {"mean_charges_e": {"Fe": 2.11, "P": 3.89, "O": -1.53}, "charges_of_unlike_sites_e": {"O1": -1.6, "O2": -1.49, "O3": -1.5, "O4": -1.5, "O5": -1.49, "O6": -1.6, "O7": -1.52, "O8": -1.49, "O9": -1.6}, "mean_basin_volumes_Å3": {"Fe": 7.5, "P": 2.8, "O": 15.2}}, "ground_state": {"method": "r²SCAN+U", "program": "our DFT code", "energy_above_hull_meV_per_atom": 8, "magnetic_order": "antiferromagnetic"}, "notes_on_the_results": {"notes": ["The remaining notes are on the crystal's structure and ground state.", "The crystal lies 8 meV per atom above another structure of this formula, a measured one (COD 1520966) in space group Cc."]}, "run_times": {"this_property": ["Our DFT code, r²SCAN+U single point with Bader charges (52 atoms, 72 k-points, spin-polarised): 2.9 min on 16 vCPUs (AMD EPYC)."]}}